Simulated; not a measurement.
{"formula": "Sc2PtAg", "space_group": "Fm-3m", "property": "Bader charges", "method": {"name": "r²SCAN, with Bader's analysis of the density", "program": "our DFT code", "known_error": "In our tests on over 100 crystals, our DFT code's and VASP's mean charges of an element differed by 0.01 e in the median, and by about 0.3 e at most, in perchlorates, where our DFT code's match a calculation with all the electrons."}, "notes": ["A Bader charge is not an oxidation state: in a salt it's usually smaller, and in an alloy it also counts how the atoms share the space.", "Our own script averages the atoms' charges, and gives any maximum of the density on a bond between two like atoms of a non-metal or metalloid to those atoms.", "Electrons between the atoms, as in an electride, count as an atom's unless the density has a maximum there.", "The values leave out spin–orbit coupling."], "structure": {"cell": {"a": 6.674}, "sites": [["Sc", "8c", 0.25, 0.25, 0.25], ["Pt", "4a", 0, 0, 0], ["Ag", "4b", 0.5, 0.5, 0.5]], "relaxed_in": "r²SCAN", "starting_structure": "a calculated one from the Alexandria database"}, "values": {"mean_charges_e": {"Sc": 1.63, "Pt": -2.18, "Ag": -1.07}, "mean_basin_volumes_Å3": {"Sc": 10.9, "Pt": 29.5, "Ag": 23.0}}, "ground_state": {"method": "r²SCAN", "program": "our DFT code", "energy_above_hull_meV_per_atom": 16, "magnetic_order": "none"}, "run_times": {"this_property": ["Our DFT code, r²SCAN single point with Bader charges (4 atoms, 14×14×14 k-mesh): 8 s on 4 vCPUs (AMD EPYC)."]}}